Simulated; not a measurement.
{"formula": "Pd6AuIn2", "space_group": "C2/m", "property": "relaxed structure and formation energy", "method": {"name": "r²SCAN", "program": "dft", "known_error": "On alloys and other crystals with few anions or none in our tests, it missed measured formation enthalpies by 0.05 eV per atom and volumes by 1.5% on average. Its competing phases and elements may have used any of our builds. Put on one zero, their energies agreed within 0.13 meV per atom in nine of ten, but about one magnetic run in fifty ended in another state."}, "notes": ["A learned potential took the relaxation's first steps, and DFT finished it. No distortion of lower symmetry was looked for, except any that an order of spins or orbitals brings, so the crystal may be unstable against one.", "The values with spin–orbit coupling rest on a further run, with no atom moved. All the others leave it out.", "The hull is built from a list of measured and predicted phases of these elements, in the same method. Most of those were relaxed by a learned potential and then loosely by DFT, which in a few left the potential's cell as it was.", "In our tests the cohesive energies of 22 transition metals missed by 0.4 eV per atom on average, and a compound carries its elements' errors in proportion.", "The states at the Fermi level are averaged over about 0.1 eV.", "A label such as Pd1 counts that element's sites, in the structure's order.", "The formation energy is relative to fcc Pd (ferromagnetic in r²SCAN, unlike the real metal; the moments lower that metal by about 10 meV per Pd atom), fcc Au and tetragonal In.", "Our list of phases has no other structure of this formula, so none was compared."], "caution": "Some of these results are doubtful; see the notes after them.", "structure": {"cell": {"a": 7.564, "b": 4.681, "c": 8.311, "beta": 96.09}, "sites": [["Pd", "4i", 0.0041, 0, 0.3336], ["Pd", "4i", 0.3303, 0, 0.5525], ["Pd", "4i", 0.3308, 0, 0.8894], ["Au", "2a", 0, 0, 0], ["In", "4i", 0.3389, 0, 0.2299]], "relaxed_in": "r²SCAN", "before_relaxation": {"source": "a calculated one from the Alexandria database", "space_group": "C2/m", "cell": {"a": 7.624, "b": 4.727, "c": 8.418, "beta": 96.28}, "sites": [["Pd", "4i", 0.0037, 0, 0.3341], ["Pd", "4i", 0.3308, 0, 0.5521], ["Pd", "4i", 0.3308, 0, 0.8894], ["Au", "2a", 0, 0, 0], ["In", "4i", 0.3385, 0, 0.2294]]}}, "values": {"formation_energy_eV_per_atom": -0.407, "energy_above_hull_meV_per_atom": 50, "cohesive_energy_eV_per_atom": 4.05, "band_gap_eV": 0.0, "states_at_fermi_level_per_eV_per_atom": 0.39, "unenhanced_sommerfeld_coefficient_mJ_per_K2_per_mol_of_atoms": 0.93, "density_g_per_cm3": 12.09, "volume_Å3_per_atom": 16.26, "magnetic_order": "none", "formation_energy_with_spin_orbit_eV_per_atom": -0.407, "band_gap_with_spin_orbit_eV": 0.0, "states_at_fermi_level_with_spin_orbit_per_eV_per_atom": 0.4, "dimensions_of_bonding": 3, "is_polar": false, "nearest_neighbours_Å": {"Pd–In": 2.69, "Pd–Au": 2.76}, "neighbours": {"Pd1": "3 In (2 at 2.75 and 1 at 2.76 Å), 1 Au at 2.77 Å and 6 Pd at 2.77 to 2.98 Å", "Pd2": "2 In at 2.69 and 2.93 Å and 8 Pd at 2.74 to 2.91 Å", "Pd3": "3 Au (1 at 2.76 and 2 at 2.78 Å), 4 In (1 at 2.78, 2 at 2.80 and 1 at 2.82 Å) and 3 Pd (1 at 2.80, 1 at 2.98 and 1 at 2.99 Å)", "Au": "8 Pd (2 at 2.76, 2 at 2.77 and 4 at 2.78 Å) and 2 In at 3.03 Å", "In": "9 Pd at 2.69 to 2.93 Å and 1 Au at 3.03 Å"}, "lowest_mixture_of_other_formulas": [{"formula": "Pd3In", "space_group": "I4/mmm", "share_of_atoms": 0.667, "formation_energy_eV_per_atom": -0.503, "structure_is_from": "the Materials Project"}, {"formula": "Pd4Au3In", "space_group": "I4/mmm", "share_of_atoms": 0.222, "formation_energy_eV_per_atom": -0.313, "structure_is_from": "Alexandria"}, {"formula": "Pd2AuIn", "space_group": "P4/mmm", "share_of_atoms": 0.111, "formation_energy_eV_per_atom": -0.478, "structure_is_from": "OQMD"}], "energy_above_that_mixture_meV_per_atom": 50}, "notes_on_the_results": {"notes": ["In a separate calculation of its elastic constants at 0 K, a strain lowered the structure's energy, so it came out mechanically unstable. These values are for it undistorted.", "No lower state came from starting with parallel spins."]}, "run_times": {"relaxation_and_ground_state": ["The learned potential PET-MAD, first guess at the structure, which DFT may not use (9 atoms): 12 s on 4 vCPUs (AMD EPYC).", "r²SCAN single point, 2 runs (9 atoms): 20 s (256 k-points, light settings) and 23 s (64 k-points, spin-polarised) on 4 vCPUs (Intel Xeon).", "r²SCAN single point, 3 runs (9 atoms): from 6 s (256 k-points, spin-polarised, light settings) to 7 s (605 k-points) on 16 vCPUs (AMD EPYC), summing to 19 s.", "r²SCAN relaxation, 2 runs (9 atoms): 12 s (605 k-points, 4 steps) and 25 s (288 k-points, 7 steps) on 16 vCPUs.", "r²SCAN single point with band energies (9 atoms, 324 k-points, bands at 458 k-points): 8 s on 16 vCPUs (AMD EPYC).", "r²SCAN single point with density of states (9 atoms, 147 k-points, 1,176-point k-mesh for the density of states): 13 s on 16 vCPUs (Intel Xeon).", "r²SCAN+SOC single point with density of states (9 atoms, 147 k-points, 1,176-point k-mesh for the density of states): 45 s on 16 vCPUs (AMD EPYC).", "Together these used 36 vCPU-minutes."]}}